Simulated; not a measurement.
{"molecule": "WCl3(OH)", "what": "The cross section and rate for the ionisation of trichloro(hydroxo)tungsten by electrons, with its polarisability, in the gas", "formula": "HCl3OW", "ligands": {"OH": "hydroxo"}, "about": "Each species is calculated as one molecule in vacuum, in its lowest form found. Molecules are chosen to fill series, and some have never been made.", "series": ["The ions of MCl3(OH), in the gas", "The ions of WCl3X, in the gas", "The ions of WClₙ(OH), in the gas", "The ions of WCl₄₋ₙ(OH)ₙ, in the gas"], "method": {"structure": "The lowest form found of the neutral, a triplet, from starts that the learned potential OrbMol-v2 proposed. It was relaxed in ωB97X-D3(BJ), in PySCF.", "cross_section": "The binary-encounter-Bethe (BEB) model of Kim and Rudd (Phys. Rev. A 50, 3954), a formula with no fitted constant, on the binding and kinetic energies of Hartree–Fock orbitals from PySCF 2.15.1. Those are in def2-TZVP. The level with the largest share (92%) of the orbital that ωB97X-D3(BJ)'s ion lacks is moved to ωB97M-V's vertical ionisation energy, as is any that lies above that, and the others keep Hartree–Fock's energies, which are often too deep. The rates depend strongly on those levels, so they're rougher than the peak. It's the total over all the ions that a collision gives, but leaves out excitation followed by autoionisation. Orbitals of like energies are listed together. Atoms beyond Ne have that basis uncontracted, and SBKJC core potentials, after Huo and Kim (Chem. Phys. Lett. 319, 576). Ionisation from those cores is left out.", "on_G₀W₀'s_levels": "The same sum, on ωB97X-D3(BJ)'s orbitals in that basis, with their binding energies from PySCF's G₀W₀ (density-fitted, by analytic continuation), and with no level moved. Each estimates a band of the photoelectron spectrum, without spin–orbit coupling, though beyond about 20 eV a real band often breaks up into satellites. Levels that DFT puts deeper than 40 eV only keep DFT's energies, and are marked so. A level's make-up is Löwdin's, in the free atoms' orbitals. Each spin has levels of its own, which only roughly stand for the ion's multiplets.", "dipole_and_polarisability": "ωB97M-V without its VV10 term, in PySCF, with all electrons in x2c-TZVPPall and diffuse functions. The polarisability is the electronic part alone, from the dipole in small static fields."}, "checks_against_measurements": ["On 1 measured peak cross section of a transition metal's compound, BEB on Hartree–Fock's levels is off by 0.30 Å² (2.0%), but that is too few to judge. BEB on G₀W₀'s levels is off by 9.7%.", "The rates, and the cross sections away from the peak, aren't checked.", "On 23 measured first photoelectron bands of transition metals' compounds (mostly closed shells), G₀W₀ is off by a mean of 0.25 eV (2.6%) and at most 0.7 eV, which passes the limit of 5% that was set beforehand. Their deeper levels aren't checked.", "On 16 measured polarisabilities (of hydrides, halides, three metallocenes and OsO4), ωB97M-V is off by a mean of 0.31 Å³ (3.6%), which passes the limit of 6% that was set beforehand, as do its trends. It had no case like this one, so this counts as unchecked."], "vertical_ionisation_energy_eV": {"ωB97M-V": 8.21, "PBE0-D3(BJ)": 8.05, "r²SCAN-D4": 7.86, "B2GP-PLYP-D3(BJ)": 7.9, "CCSD(T)": 8.02}, "Hartree–Fock_orbitals_[binding_eV,kinetic_eV,electrons]": [[10.3, 45.2, 1, "moved to the ionisation energy"], [10.4, 45.5, 1], [12.4, 24.1, 1], [12.8, 24.4, 2], [13.1, 25.7, 3], [13.7, 22.8, 4], [14.5, 32.1, 3], [14.6, 26.9, 1], [15.0, 32.5, 1], [15.4, 26.2, 2], [15.5, 32.3, 1], [15.6, 48.2, 1], [16.0, 54.8, 1], [16.5, 43.9, 1], [16.7, 51.2, 1], [20.0, 52.6, 2], [29.7, 15.8, 5], [30.0, 15.1, 1], [36.9, 74.6, 2], [54.8, 50.1, 3], [58.2, 49.5, 3], [95.6, 37.0, 1], [97.9, 36.4, 1], [560.7, 794.4, 2]], "BEB_cross_section_Å²": {"10 eV": 0.153, "12 eV": 0.394, "15 eV": 1.49, "20 eV": 4.97, "30 eV": 9.75, "50 eV": 13.7, "70 eV": 14.7, "100 eV": 14.4, "200 eV": 11.5, "500 eV": 6.78, "1000 eV": 4.12}, "its_peak": {"eV": 76, "Å²": 14.7}, "BEB_rate_coefficient_for_Maxwellian_electrons_m³_per_s": {"kT = 2 eV": {"value": 3e-16, "with_the_methods'_highest_and_lowest_ionisation_energies": [3e-16, 3.4e-16]}, "kT = 3 eV": {"value": 2.5e-15, "with_the_methods'_highest_and_lowest_ionisation_energies": [2.5e-15, 2.6e-15]}, "kT = 5 eV": {"value": 1.7e-14, "with_the_methods'_highest_and_lowest_ionisation_energies": [1.7e-14, 1.8e-14]}, "kT = 10 eV": {"value": 9.6e-14, "with_the_methods'_highest_and_lowest_ionisation_energies": [9.6e-14, 9.8e-14]}}, "on_G₀W₀'s_levels": {"G₀W₀_levels_[binding_eV,kinetic_eV,electrons,make-up]": [[8.2, 47.5, 2, "57% W 5d, 35% Cl 3p"], [11.6, 24.5, 1, "99% Cl 3p"], [12.0, 26.4, 3, "93% Cl 3p"], [12.2, 28.0, 2, "89% Cl 3p"], [12.7, 24.6, 3, "88% Cl 3p"], [12.8, 27.2, 1, "79% Cl 3p"], [13.1, 29.6, 1, "72% Cl 3p"], [13.1, 33.8, 2, "65% Cl 3p, 24% O 2p"], [13.6, 27.9, 2, "74% Cl 3p"], [13.7, 27.8, 1, "61% Cl 3p, 36% W 5d"], [14.0, 33.3, 1, "59% Cl 3p"], [14.1, 43.8, 2, "48% O 2p, 30% Cl 3p"], [14.3, 26.1, 1, "74% Cl 3p"], [14.3, 43.1, 1, "44% O 2p, 30% W 5d"], [14.5, 50.0, 1, "58% O 2p, 23% W 5d"], [18.2, 54.4, 2, "69% O 2p"], [24.9, 16.0, 5, "91% Cl 3s"], [25.2, 15.2, 1, "86% Cl 3s"], [31.6, 75.3, 2, "74% O 2s"], [50.0, 50.0, 3, "98% W 5p", "DFT's"], [51.4, 49.7, 3, "98% W 5p", "DFT's"], [86.4, 37.2, 2, "98% W 5s", "DFT's"], [524.4, 793.9, 2, "100% O 1s", "DFT's"]], "BEB_cross_section_Å²": {"10 eV": 0.301, "12 eV": 0.655, "15 eV": 2.73, "20 eV": 6.93, "30 eV": 12.4, "50 eV": 16.6, "70 eV": 17.4, "100 eV": 16.8, "200 eV": 13.2, "500 eV": 7.72, "1000 eV": 4.66}, "its_peak": {"eV": 72, "Å²": 17.4}, "BEB_rate_coefficient_for_Maxwellian_electrons_m³_per_s": {"kT = 2 eV": 5.2e-16, "kT = 3 eV": 3.9e-15, "kT = 5 eV": 2.5e-14, "kT = 10 eV": 1.3e-13}, "agreement": "Its first level, at 8.13 eV, is 1% below ωB97M-V's vertical ionisation energy without its spin–orbit shift. Its peak is 18% above that on Hartree–Fock's levels, and its rate at kT = 3 eV is 58% above theirs."}, "in_ωB97M-V": {"dipole_moment_D": 1.94, "mean_polarisability_Å³": 13.4}, "atoms_in_ωB97X-D3(BJ)_Å": "W 0.000 0.000 0.000; Cl -1.169 -1.695 0.947; Cl -1.192 0.534 -1.843; Cl 0.052 1.584 1.609; O 1.672 -0.754 -0.373; H 1.874 -1.675 -0.172", "run_times": ["ωB97X-D3(BJ) relaxations of a neutral species, with its vibrations, and its single points in four functionals and with spin–orbit coupling, and its ions at that structure, its Hartree–Fock orbitals and its dipole in small fields, in PySCF (6 atoms): 1,498 s on 8 vCPUs (AMD EPYC).", "ωB97X-D3(BJ) single points of a neutral and its cation, with the neutral's Hartree–Fock orbitals and G0W0 levels, in PySCF (6 atoms): 73 s on 4 vCPUs (AMD EPYC)."]}